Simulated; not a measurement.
{"formula": "C22H8F8", "space_group": "P-1", "property": "point defect", "of": {"defect": "Cl on F's site", "site": ["F", "2i", 0.4935, 0.9927, 0.3501]}, "method": {"name": "r²SCAN+rVV10 supercell at one k-point, searched from several starting structures in PBEsol, corrected for its size, and set against HSE06's band edges", "program": "VASP 6.6.1, with our DFT code for the band edges and the permittivity, and pydefect 0.10.1 for the correction"}, "notes": ["Charges from +2 to −2 were calculated, in a supercell of 114 atoms whose images lie 9.6 Å apart. There, at one mean-value k-point, away from Γ, VASP relaxed 16 defect structures with PBEsol, and then, with r²SCAN+rVV10, the best at each charge that the defect held. A relaxation stops, often at its first step in the second functional, once it is predicted to gain under 4 meV more in the first or 8 meV in the second, and that gain is counted. One that runs out of steps may have up to 50 meV left. The size correction (after Kumagai and Oba) uses a static permittivity of 2.3 to 3.8 by axis. Of three sites it is on the one that is lowest at a charge of 0, by 0.16 and 0.17 eV in PBEsol. Its other charges were started only there, and on another site its levels may differ. Of the four sites that F has, only three were calculated.", "An electron that might trap itself beside it wasn't sought. Only the nearest neighbours are listed, so longer bonds may be left out. HSE06 often makes so wide a gap too narrow, by a few tenths of an eV or, in the widest, by over 2 eV, so levels may lie further from one edge or both than is given, and one just inside the true gap may be missed. The edges' error also passes into the formation energies of charged states, and of those with a shallow or localised carrier.", "The remaining notes are on the crystal's structure and ground state.", "In a crystal of molecules, the gap in r²SCAN+rVV10 was typically 35 to 45% narrower than by G₀W₀ in our tests."], "caution": "Some of these results are doubtful; see the notes after them.", "values": {"host_band_gap_eV": 3.43, "stable_charges": [0], "transition_levels": [], "formation_energy_with_fermi_level_at_valence_band_top_eV": {"0": 0.25}, "formation_energy_with_fermi_level_in_mid_gap_eV": 0.25, "growth_for_these_energies": {"favours_the_defect": "most", "chemical_potentials_from_elements_at_0_K_eV": {"Cl": -1.2, "F": -2.65}, "in_equilibrium_with": ["the phases into which the crystal would decompose, in its place", "Cl₂ gas at 1000 K and 1 bar", "H₂ gas at 1000 K and 1 bar", "solid HF from our own calculations"]}}, "structure": {"cell": {"a": 6.261, "b": 7.009, "c": 9.538, "alpha": 75.57, "beta": 72.26, "gamma": 86.93}, "sites": [["C", "2i", 0.03, 0.365, 0.2498], ["C", "2i", 0.0318, 0.4403, 0.1023], ["C", "2i", 0.0675, 0.8798, 0.1781], ["C", "2i", 0.0941, 0.9537, 0.022], ["C", "2i", 0.1316, 0.1075, 0.714], ["C", "2i", 0.1643, 0.4886, 0.937], ["C", "2i", 0.1804, 0.6365, 0.6391], ["C", "2i", 0.2952, 0.9411, 0.907], ["C", "2i", 0.3153, 0.0182, 0.7566], ["C", "2i", 0.3719, 0.5681, 0.678], ["C", "2i", 0.3688, 0.4917, 0.8305], ["H", "2i", 0.177, 0.3075, 0.2821], ["H", "2i", 0.1927, 0.695, 0.5204], ["H", "2i", 0.5201, 0.4409, 0.8586], ["H", "2i", 0.5299, 0.5762, 0.5888], ["F", "2i", 0.1514, 0.1753, 0.5672], ["F", "2i", 0.238, 0.7967, 0.226], ["F", "2i", 0.4729, 0.8512, 0.9413], ["F", "2i", 0.4935, 0.9927, 0.3501]], "relaxed_in": "r²SCAN+rVV10", "starting_structure": "a measured one from the Crystallography Open Database"}, "ground_state": {"method": "r²SCAN+rVV10", "program": "our DFT code", "energy_above_hull_meV_per_atom": 388, "magnetic_order": "none"}, "notes_on_the_results": {"notes": ["Aligned by the mean electrostatic potential, HSE06's valence-band top lies 0.29 eV below r²SCAN+rVV10's, and its conduction-band bottom 0.41 eV above r²SCAN+rVV10's, whose gap is 2.74 eV with the supercell's settings. Unless it is said below, a deep level stays put while those edges move, so its depth changes by that edge's shift.", "The defect is neutral at every Fermi level, with no level in the gap.", "At a charge of 0, it has 1 C at 1.68 Å, where F had 1 C at 1.33 Å, and lies 0.3 Å off the site.", "These energies put the crystal 388 meV per atom above its competing phases of other formulas, so it is taken as level with them, which narrows the chemical potentials' range or fixes them.", "Cl₂, F₂ and H₂ are taken as no richer than at 1000 K and 1 bar, and all else is at 0 K. No growth is in equilibrium with so unstable a crystal. Its own atoms' chemical potentials are on average 0.39 eV higher than those that are used, and one element's may be many times that, which would shift the formation energies, but not the levels.", "The remaining notes are on the crystal's structure and ground state.", "Its volume ends 6% smaller than in the measured structure from which it began. The calculation leaves out thermal and zero-point expansion."], "on_the_method": {"known_error": "This sort of defect wasn't checked systematically, but donors' levels deeper than 0.1 eV were 0.4 eV from measured ones on average, and anion vacancies' 0.6 eV; formation energies were 0.5 eV off for Schottky and Frenkel pairs, nearly all in halides, and a like calculation of neutral oxygen vacancies was 0.8 eV off."}}, "run_times": {"this_property": ["Our DFT code, r²SCAN single point, 2 runs (38 atoms): 5 s (30 k-points) and 18 s (120 k-points) on 16 vCPUs (AMD EPYC).", "Our DFT code, r²SCAN single point with band energies, 3 runs (38 atoms): from 11 s (48 k-points, bands at 4 k-points) to 20 s (30 k-points, bands at 106 k-points) on 16 vCPUs, summing to 44 s.", "Our DFT code, HSE06 single point with band energies (38 atoms, 30 k-points, bands at 3 k-points): 4.3 min on 16 vCPUs (Intel Xeon).", "Our DFT code, r²SCAN DFPT Γ-point phonons, permittivity and Born charges with their ground state (38 atoms, 48 k-points, further k-points of its own for the field's response): 2.9 min on 16 vCPUs (Intel Xeon).", "pydefect, finite-size charge corrections, 11 runs: 2 to 4 s each on 4 vCPUs (AMD EPYC), summing to 33 s.", "Its runs, timed or not, include those on the perfect crystal, and any on an element, but not those behind its hull of competing phases."]}}